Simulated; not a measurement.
{"property": "capture of carriers at a defect's level", "host": "wurtzite GaN", "formula": "GaN", "space_group": "P6_3mc", "defect": "F on a site of N next to Si on a site of Ga", "symbol": "F_N–Si_Ga", "level": "(+3/+2)", "method": "Every value is calculated by DFT, and not measured, in our plane-wave PAW DFT code. Each is under its method's name: the screened hybrid HSE06; DD-r²SCAN, which is r²SCAN with a share of 1/ε∞ = 0.184 of unscreened exact exchange; the middle-range hybrid HISS; or plain r²SCAN, whose gap is too narrow. The cell has 156 sites, on r²SCAN's lattice, with one mean-value k-point and smooth cutoffs centred on 510 eV (HSE06 and HISS) and 570 eV (DD-r²SCAN and r²SCAN). Each charge's start came from a search of many sites, shapes and spins in r²SCAN and HSE06, on an earlier build. HSE06 relaxed those starts. To find two states that a downhill path joins, one charge's structure is then given the other charge and relaxed. Each method relaxed both states at those spins, and followed each along the line through the minima, with closed shells kept unpolarised. Lower electronic states were searched for at both minima's structures, and not at the other points. The points take a looser SCF tolerance than the default, which moved a test's energy by under 0.2 meV. Where the carrier leaves its orbital on the defect, the difference of the two curves is extended as a straight line. Levels have Kumagai and Oba's correction (Phys. Rev. B 89, 195205), and count from that method's own band edges. The ions beyond the cell are added, as a second vibration that a point charge displaces, to the relaxation energies, Huang–Rhys factors, light, barriers and cross-sections. Cross-sections follow Alkauskas, Yan and Van de Walle (Phys. Rev. B 90, 075202), on each method's anharmonic curves. All take HSE06's electron–phonon coupling with the bands within 26 meV of the edge, uncorrected for the cell's charge, and a point charge's Sommerfeld factor at HSE06's harmonic mean mass. That analysis is by our own code. There is no spin–orbit coupling, dispersion term, vibrational entropy or narrowing of the gap by vibrations.", "lab_check": {"result": "This kind missed most of the marks that were set before it was compared with measurements. Only its levels passed. The figures are HSE06's, mostly for Si, Ge and GaN, and no gate oxide or silicon nitride was checked.", "levels": "Passed in HSE06 and DD-r²SCAN, and missed in the other two. 55 of 57 were found, and missed by 0.13 eV on average (10% of the gap), and by up to 0.67. DD-r²SCAN's missed by 0.13, HISS's by 0.18 and r²SCAN's by 0.28. Differences within a host missed by 0.14 eV, which is 90% of their mean size, though those over 0.2 eV had the right sign in 93% of pairs. The only three in oxides (Ga₂O₃ and ZnO) were all about 0.4 eV too shallow (34 to 71% of their depth). HSE06's gaps of GaN and AlN are 8% too narrow, and the other hybrids' 5 to 16% too wide. Oxides' gaps may be further off.", "relaxation_energies": "Missed. 20 were too large by 0.17 eV on average (53% of the measured mean), as an offset and not a factor, and the other hybrids' were larger still. In GaN about 0.07 eV of that comes from how the measured ones are defined. Changes within a host were good to 28%, and those over 0.1 eV had the right sign in 96% of pairs. Ten phonon energies were 37% too low, largely as they leave out the ions beyond the cell.", "light": "Missed. All 16 energies were too low, by 0.45 eV on average (17%; DD-r²SCAN's missed by 12% and HISS's by 11%) and by up to 1.3 in ZnO, though changes over 0.2 eV within a host all had the right sign. Ten widths in GaN were within 11% on average, but their order was unreliable.", "cross_sections": "Missed badly. 30 of 44 got a value. The 16 that release under three times their relaxation energy were off by a median factor of 10, and by up to 10⁵. The other 14 were off by a median factor of about 6,000, and by up to 10¹⁰ or more, nearly all too low, as were all 7 at attractive centres.", "barriers": "Missed. The cross-sections' own had a value for only 11, which missed by 0.02 eV on average, or as much as their size. Of the 16 classical barriers on the curves, 8 were under 0.1 eV, and the rest were 0.12 to 2.3 eV. So a high barrier or a small cross-section here doesn't show that the real capture is slow."}, "known_error": "A random sample, of 69 levels of 25 defects, was repeated in HSE06 in a cell about twice as large, at one k-point. In gaps over 2 eV the levels moved by 0.3% of the gap on average, the relaxation energies by 1.5% of their mean and the barriers by 5% of theirs. In narrower gaps those were 1.3%, 7% and 27%, the last mostly in a few cases. Cross-sections typically moved under twofold, but at worst by over 10⁵ (in Ge). By the later, fuller set of those repeats, about one in nine distances between the minima, and one in seven Huang–Rhys factors, moved by 10% or more. Searching 26 crossings in all coordinates changed their barriers by about 20% of their mean, and lowered 5 by over 0.1 eV. In a small cell, VASP's HSE06 repeated 172 sums of the two relaxation energies to 0.3% of their mean in the wider gaps, and to 0.5% in the narrower. In one more it ended in another electronic state, and was 55% higher. A barrier that rests on an extended curve is rough. Searching 61 defects again, with three times the random moves, found a lower state at 7 of their 183 stable charges (4%).", "definitions": "Q is the mass-weighted distance along the straight line from the higher charge's minimum (x = 0) to the lower's (x = 1). A charge's relaxation energy is its energy at the other's structure above its own minimum. Its phonon energy is from the cell's curvature along Q about that minimum, and its Huang–Rhys factor counts the phonons in its relaxation. A barrier on the curves is the least classical energy at which the two states meet, with the carrier at its band's edge. Tunnelling or a crossing off the line can make a real activation energy far lower, and a repulsive centre's field adds to it. Marcus's is (released − λ)²/4λ, for the mean relaxation energy λ, where the two are within twofold. A capture is inverted if it releases more than the final charge's relaxation energy. Light's energies are vertical ones, between the level and that band's edge. They're given where they lie in the gap and both charges keep the carrier on the defect, and don't show that it glows. A width is at half height, for a Gaussian. It takes one vibration along the line for all those in the cell, and so is narrower than they would give wherever soft and stiff ones both take part. A cross-section is for direct capture by many phonons alone, into one final structure, and is the coefficient over √(3kT/m), with the density-of-states mass. It leaves out capture through excited or hydrogen-like states, other vibrations, Auger capture and light, so a real one can be far larger. The carrier is taken to be in its band, though many oxides trap holes by themselves. A host's atom between the sites, with an empty site beside it, has sometimes just swung aside by about 1 Å, with its bonds whole. A small v is a vacancy.", "notes_with_values_in_HSE06_unless_they_name_another_method": ["Some of these results are doubtful; see the notes after them."], "band_gap_eV": {"HSE06": 3.21, "DD-r²SCAN": 3.69, "HISS": 4.06, "r²SCAN": 2.36}, "level_above_valence_band_eV": {"HSE06": 2.19, "DD-r²SCAN": 2.44, "HISS": 2.71, "r²SCAN": 1.61}, "distance_between_the_minima_u½Å": {"HSE06": 3.41, "DD-r²SCAN": 3.52, "HISS": 3.43, "r²SCAN": 3.44}, "longest_move_of_an_atom_Å": {"HSE06": 0.22, "DD-r²SCAN": 0.26, "HISS": 0.26, "r²SCAN": 0.23}, "part_of_each_relaxation_energy_from_ions_beyond_the_cell_eV": 0.14, "states": [{"charge": 3, "net_spin_μB": 0, "structure_in_HSE06": "One Si lies on a 4-fold site of Ga, with 3 N at 1.73 Å and 1 F at 1.75 Å. One F lies 0.44 Å from a 4-fold site of N, with 1 Si at 1.75 Å, 3 Ga at 2.48 Å and 3 N at 2.71 to 2.72 Å. Those two atoms are 1.75 Å apart.", "relaxation_energy_eV": {"HSE06": 1.01, "DD-r²SCAN": 1.1, "HISS": 1.14, "r²SCAN": 0.98}, "phonon_energy_meV": {"HSE06": 25, "DD-r²SCAN": 25, "HISS": 26, "r²SCAN": 24}, "Huang_Rhys_factor": {"HSE06": 37.0, "DD-r²SCAN": 40.0, "HISS": 40.0, "r²SCAN": 36.0}}, {"charge": 2, "net_spin_μB": 1, "structure_in_HSE06": "One Si lies 0.37 Å from a 4-fold site of Ga, with 1 F at 1.66 Å and 3 N at 1.73 to 1.74 Å. One F lies 0.66 Å from a 4-fold site of N, with 1 Si at 1.66 Å, 3 Ga at 2.43 to 2.45 Å and 3 N at 2.61 to 2.62 Å. Those two atoms are 1.66 Å apart.", "relaxation_is_a_rough_one_from_an_extended_curve_in": "HSE06, DD-r²SCAN, HISS and r²SCAN", "relaxation_energy_eV": {"HSE06": 0.79, "DD-r²SCAN": 0.86, "HISS": 0.94, "r²SCAN": 0.81}, "phonon_energy_meV": {"HSE06": 24, "DD-r²SCAN": 25, "HISS": 26, "r²SCAN": 23}, "Huang_Rhys_factor": {"HSE06": 28.0, "DD-r²SCAN": 31.0, "HISS": 32.0, "r²SCAN": 30.0}}], "electron_capture": {"reaction": "F_N–Si_Ga(+3) + e⁻ → F_N–Si_Ga(+2)", "centre": "attractive", "energy_released_eV": {"HSE06": 1.02, "DD-r²SCAN": 1.25, "HISS": 1.35, "r²SCAN": 0.75}, "barrier_rests_on_an_extended_curve_in": "HSE06, DD-r²SCAN, HISS and r²SCAN", "barrier_on_the_curves_eV": {"HSE06": 0.02, "DD-r²SCAN": 0.06, "HISS": 0.05, "r²SCAN": 0.0}, "Marcus's_barrier_eV": {"HSE06": 0.0, "DD-r²SCAN": 0.02, "HISS": 0.02, "r²SCAN": 0.01}, "absorbed_light_that_frees_the_carrier_eV": {"HSE06": 2.03, "DD-r²SCAN": 2.35, "HISS": 2.49, "r²SCAN": 1.73}, "doubts_on_the_cross_section": "A value over 2.1e-13 cm² passes what s-wave scattering allows at 300 K, so it only shows that the capture is very fast.", "direct_multiphonon_cross_section_at_300_K_cm²": {"HSE06": 6.2e-12, "DD-r²SCAN": 2.6e-12, "HISS": 2.4e-12, "r²SCAN": 9.1e-12}, "its_range_among_the_hybrids_in_decades": 0.4, "in_HSE06": {"coupling_eV_per_u½Å": 0.18, "coupling_taken_at": "F_N–Si_Ga(+2)", "Sommerfeld_factor_at_300_K": 22.0, "coefficient_at_300_K_cm³_per_s": 0.00016, "cross_section_cm²": {"150 K": 1.1e-11, "450 K": 4.4e-12}, "its_activation_energy_near_300_K_eV": -0.02}}, "hole_capture": {"reaction": "F_N–Si_Ga(+2) + h⁺ → F_N–Si_Ga(+3)", "centre": "repulsive", "energy_released_eV": {"HSE06": 2.19, "DD-r²SCAN": 2.44, "HISS": 2.71, "r²SCAN": 1.61}, "Marcus's_barrier_eV": {"HSE06": 0.46, "DD-r²SCAN": 0.54, "HISS": 0.68, "r²SCAN": 0.15}, "emitted_light_eV": {"HSE06": 1.18, "DD-r²SCAN": 1.34, "HISS": 1.57, "r²SCAN": 0.63}, "its_width_at_0_K_eV": {"HSE06": 0.45, "DD-r²SCAN": 0.46, "HISS": 0.48, "r²SCAN": 0.44}, "doubts_on_the_cross_section": "The coupling along the line is very weak, as it is where symmetry forbids it, so other vibrations, or a band just past the edge, may carry the capture. A point charge overstates the repulsion of so heavy or weakly screened a carrier.", "direct_multiphonon_cross_section_at_300_K_cm²": {"HSE06": "under 1e-24", "DD-r²SCAN": "under 1e-24", "HISS": "under 1e-24", "r²SCAN": 2.1e-23}, "in_HSE06": {"coupling_eV_per_u½Å": 0.0016, "coupling_taken_at": "F_N–Si_Ga(+2)", "Sommerfeld_factor_at_300_K": 7.2e-05}}, "agreement_between_methods": {"the_level_lies": {"in the gap's upper half": "HSE06, DD-r²SCAN, HISS and r²SCAN"}, "the_lower_barrier_on_the_curves_is": {"the electron's": "HSE06, DD-r²SCAN, HISS and r²SCAN"}, "the_electron's_capture_is": {"inverted": "HSE06, DD-r²SCAN and HISS", "not inverted": "r²SCAN"}, "the_hole's_capture_is": {"inverted": "HSE06, DD-r²SCAN, HISS and r²SCAN"}, "range_of_λ_among_the_hybrids_as_percent_of_its_mean": 14}, "atoms_in_HSE06": {"orbital_that_takes_the_carrier": "By Löwdin's projections at x = 0.5 and one k-point, which can make like atoms differ, it has 16% on Ga2 (mostly p), 15% on Ga3 (mostly p) and 15% on Ga1 (mostly p), and 10% on the half of the atoms that is furthest from the defect.", "bonds_and_near_distances_that_change_most_Å_from_+3_to_+2": ["Si1–F1 1.746 → 1.662", "N6–Ga2 1.868 → 1.911", "Ga2–N8 1.868 → 1.911", "Ga3–N7 1.868 → 1.909", "Ga1–N4 1.868 → 1.909", "N5–Ga3 1.868 → 1.908"], "columns": "atom | place at x = 0, in Å from the defect's middle | move to x = 1, in Å | moments at x = 0 and 1, in μB | Bader charges likewise", "nearest_atoms": ["Si1 | 0.00 0.00 -0.87 | 0.00 0.00 -0.13 | 0.00 0.01 | 3.16 3.17", "F1 | 0.00 0.00 0.87 | -0.02 0.01 -0.21 | 0.00 0.09 | -0.91 -0.97", "N1 | -1.46 -0.84 -1.25 | -0.01 -0.01 -0.08 | 0.00 0.00 | -1.95 -1.95", "N2 | 1.46 -0.84 -1.25 | 0.01 -0.01 -0.07 | 0.00 0.00 | -1.95 -1.95", "N3 | 0.00 1.69 -1.25 | 0.00 0.02 -0.08 | 0.00 0.00 | -1.95 -1.95", "Ga1 | 0.00 2.17 2.06 | 0.00 -0.19 0.01 | 0.00 0.14 | 1.66 1.52", "Ga2 | 1.88 -1.09 2.06 | -0.17 0.10 0.02 | 0.00 0.16 | 1.66 1.49", "Ga3 | -1.88 -1.09 2.06 | 0.17 0.09 0.01 | 0.00 0.15 | 1.66 1.51", "N4 | -1.60 2.76 1.31 | 0.03 -0.02 0.01 | 0.00 0.02 | -1.66 -1.67", "N5 | -1.59 -2.77 1.31 | 0.01 0.03 0.00 | 0.00 0.02 | -1.66 -1.67", "N6 | 3.19 0.01 1.31 | -0.03 -0.01 0.01 | 0.00 0.02 | -1.66 -1.67", "N7 | -3.19 0.01 1.30 | 0.03 -0.01 0.01 | 0.00 0.02 | -1.66 -1.67", "N8 | 1.59 -2.77 1.31 | 0.00 0.04 0.01 | 0.00 0.02 | -1.66 -1.67", "N9 | -1.59 -0.92 3.91 | -0.01 -0.01 0.06 | 0.00 0.05 | -1.67 -1.67", "N10 | 1.59 -0.92 3.91 | 0.02 -0.01 0.07 | 0.00 0.05 | -1.67 -1.67", "N11 | 0.00 1.84 3.91 | 0.00 0.01 0.07 | 0.00 0.05 | -1.67 -1.67"]}, "curves_in_HSE06": {"columns": "x | Q in u½Å | the cell's energy in eV above its own minimum, of F_N–Si_Ga(+3) | of F_N–Si_Ga(+2). Brackets mark a point that the curve leaves out, as one charge's electrons are changing their state there or before it, and a dash one that wasn't obtained.", "points": ["-1.82 | -6.20 | 2.591 | –", "-1.32 | -4.49 | 1.392 | –", "-0.85 | -2.91 | 0.593 | (1.390)", "-0.40 | -1.38 | 0.136 | (0.901)", "0.00 | 0.00 | 0.000 | (0.590)", "0.25 | 0.85 | 0.053 | 0.377", "0.50 | 1.71 | 0.215 | 0.182", "0.75 | 2.56 | 0.486 | 0.048", "1.00 | 3.41 | 0.868 | 0.000", "1.43 | 4.89 | 1.789 | 0.158", "1.84 | 6.26 | 2.920 | 0.613", "2.25 | 7.67 | 4.292 | 1.406", "2.68 | 9.14 | (5.717) | 2.593"]}, "host_crystal": {"primitive_cell_Å": ["3.1839 0.0000 0.0000", "-1.5920 2.7574 0.0000", "0.0000 0.0000 5.1846"], "supercell_matrix": [[3, -1, 1], [-2, -3, 2], [1, -2, -2]], "nearest_image_Å": 12.6, "means_over_directions_in_r²SCAN": {"optical_permittivity": 5.43, "static_permittivity": 9.95, "mean_longitudinal_optical_phonon_meV": 91}, "masses_of_one_band_and_valley_in_HSE06": {"electron": {"density_of_states": 0.2, "harmonic_mean": 0.2}, "hole": {"density_of_states": 1.4, "harmonic_mean": 0.51}}}, "notes_on_the_results": {"notes_with_values_in_HSE06_unless_they_name_another_method": ["This F_N–Si_Ga(+3) lies 0.06 eV above the lowest that was found at that charge, and so is metastable. The level between the two charges' lowest states is at 2.25 eV from the valence band's edge.", "F_N–Si_Ga(+2) is never the lowest charge (a negative U), by at least 0.17 eV: +3 and +1 are equal at 2.08 eV from the valence band's edge.", "In the search for starts this pair at +3 and +2 lay above its separated parts at every Fermi level, so there it isn't bound, and would last only while they can't move."]}, "run_times": ["HSE06 relaxation and search for lower electronic states in our DFT code, 4 runs (156 atoms): 21 to 33 s each on one H100.", "HSE06 in our DFT code: both charges' relaxations, the points of both curves, and the searches for lower electronic states (156 atoms): 160 s on one H100.", "HSE06 relaxation of the perfect supercell, and band edges in the primitive cell, in our DFT code (156 atoms): 16 s on one H200.", "HSE06 electron–phonon couplings with the band edges in our DFT code (156 atoms): 124 s on one H100.", "DD-r²SCAN in our DFT code: both charges' relaxations, the points of both curves, and the searches for lower electronic states (156 atoms): 233 s on one H100.", "DD-r²SCAN relaxation of the perfect supercell, and band edges in the primitive cell, in our DFT code (156 atoms): 23 s on one H200.", "HISS in our DFT code: both charges' relaxations, the points of both curves, and the searches for lower electronic states (156 atoms): 234 s on one H100.", "HISS relaxation of the perfect supercell, and band edges in the primitive cell, in our DFT code (156 atoms): 27 s on one H200.", "r²SCAN in our DFT code: both charges' relaxations, the points of both curves, and the searches for lower electronic states (156 atoms): 765 s on 32 vCPUs (Intel Xeon 6975P-C).", "r²SCAN relaxation of the perfect supercell, and band edges in the primitive cell, in our DFT code (156 atoms): 24 s on 32 vCPUs (AMD EPYC)."]}